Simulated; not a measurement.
{"material": "amorphous SiO₂/largely crystalline HfO₂ with an oxide layer of 75% Al and 25% Y", "family": "dipole layers between amorphous silica and largely crystalline hafnia", "design": {"dopant": "Al", "codopant": "Y", "share": 25}, "added_cations_1e14_per_cm2": {"Al": 5.44, "Y": 1.81}, "method": "Learned potentials made this structure. NEP89 quenched the two films, and PET-MAD relaxed them, and then, with every mass set to 25 u, melted the middle of the stack at 5000 K, held it at 3200 K for 4.5 ps, cooled it to 1400 K in 9 ps and then to 100 K, and relaxed it. r²SCAN at 500 eV (PAW, Γ point, dipole correction) then relaxed it for up to 12 steps, towards 0.12 eV/Å. Atoms tagged 0 stayed where the potentials put them, and those tagged 2 moved as one body. The undoped stacks' and crystalline oxides' values were calculated beforehand in the DFT code, with the same PAW files. A threshold shift is the vacuum step of a blank, which is the same stack with a layer of HfO₂, less this stack's.", "check_against_measurements": "This method missed its check: for six elements, differences between mean shifts were 0.32 V off, where 0.25 was allowed and predicting no change gives 0.44. That supports a large change's direction, and not its size. The other quantities are unchecked. Measured with Al alone, in other stacks: +40 mV for each 10¹⁴/cm² (Suarez-Segovia et al., IEEE Electron Device Letters), and +0.12 V for 0.56 nm of its oxide (Zheng et al., IEEE Transactions on Electron Devices, 2022). Measured with Y alone, in other stacks: −0.14 V for 0.1 nm of its oxide, and −0.22 V for 0.7 nm (Zheng et al., IEEE Transactions on Electron Devices, 2022).", "limits": "There is no silicon channel, gate metal or fixed charge, and the layer was put at the interface by hand. The potentials have no explicit long-range electrostatics. PET-MAD's energies favour large dipoles more than r²SCAN's do, so it probably exaggerates differences between layers. The slab's free faces can set its gap. The melt's height is fixed by an assumed volume for each oxide, which the added thickness mostly repeats.", "note": "This is one small glass. Its step scatters from glass to glass by 0.6 to 1.2 V, depending on the layer, so only the mean of many is a prediction. A state's shares are as the DFT code divides it among the atoms, and another division would give other shares.", "zero_of_the_shifts": "The blank only adds HfO₂ to HfO₂, which should shift nothing, yet its vacuum step lies 0.26 ± 0.05 V from that of the stack with no layer, for an unknown cause. So the zero of these shifts is unsure by about that much, and those from the blank were mostly more negative than the measured ones. This layer's mean shift is negative from the blank and positive from the stack with no layer, so the calculation doesn't show which way it moves a threshold.", "threshold_shift_of_all_cells_V": {"mean": -0.074, "standard_error": 0.081, "cells": 128, "mean_from_the_stack_with_no_layer": 0.19}, "r2SCAN": {"vacuum_step_hafnia_less_silica_eV": 0.154, "slab_gap_eV": 3.64, "highest_filled_state_shares": {"O": 0.96, "Si": 0.0, "Hf": 0.04, "Al": 0.0, "Y": 0.0}, "lowest_empty_state_shares": {"O": 0.64, "Si": 0.07, "Hf": 0.21, "Al": 0.04, "Y": 0.05}, "threshold_shift_V": -1.506, "largest_force_left_eV_per_angstrom": 0.101, "dopants": {"Al": {"effective_coordination_number": 4.18, "oxygen_bond_angstrom": 1.791, "share_of_its_oxygens_on_Si": 0.32, "share_of_its_oxygens_on_Hf": 0.63}, "Y": {"effective_coordination_number": 5.55, "oxygen_bond_angstrom": 2.281, "share_of_its_oxygens_on_Si": 0.27, "share_of_its_oxygens_on_Hf": 0.73}}, "Si_O_Si_bridges": 44, "oxygens_on_one_Si": 8, "O_O_bonds": 0}, "structure_from_the_learned_potentials": {"cell_angstrom": [10.5, 10.5, 28.0], "elements": "O O O O Si O O Si O Si O Si O O O O O Si Si O O Si Si Si O Si O O O Si O O O Si Si O O O Si O Si O O Si O Si O O Si O O O O O Si O O O O O O Si O Si Si O O O Si O O Si O O Hf O O O O O Hf O Hf Hf O O O Hf Hf O Hf Hf O O Hf Hf O O O O O O O O O Hf O O Hf Hf O O O O O O O Hf O O O Hf Hf Hf O Hf Hf O O O Hf O O O Hf O O O Hf O Hf O Hf O Al Al O O O O O O Y O Y O O O O Al Al Al Al O", "tags": "11101010110011101010101001111111010100000111000000000001100111001111000111221212221211212222211111112212122121221211212111211122221221122111212211111111111111111111", "positions_angstrom": [[3.69, 5.767, 11.229], [7.826, 8.311, 9.524], [8.652, 4.109, 11.248], [5.884, 2.443, 5.3], [2.318, 3.14, 11.193], [0.564, 1.267, 5.215], [6.878, 2.064, 11.566], [8.22, 1.629, 8.1], [8.579, 6.009, 9.367], [5.203, 6.328, 11.155], [4.979, 0.571, 7.066], [3.121, 4.092, 7.483], [4.868, 0.688, 12.422], [0.706, 9.282, 9.479], [0.923, 0.152, 11.708], [8.508, 2.124, 5.061], [9.428, 8.561, 11.783], [9.2, 8.319, 5.678], [1.77, 8.369, 8.765], [8.0, 7.351, 5.072], [5.47, 0.594, 9.792], [5.835, 0.018, 8.319], [8.344, 9.188, 10.784], [1.862, 1.843, 8.578], [3.276, 1.653, 5.432], [4.537, 8.082, 8.644], [8.425, 2.25, 9.556], [3.397, 4.992, 8.78], [1.651, 4.503, 10.599], [2.619, 5.646, 10.019], [9.473, 3.158, 16.621], [1.794, 6.934, 9.548], [7.012, 6.582, 7.349], [7.969, 5.498, 10.813], [3.934, 6.487, 5.97], [3.252, 9.003, 9.004], [9.583, 1.3, 7.297], [5.411, 6.386, 5.276], [4.66, 1.943, 6.25], [0.157, 7.94, 5.028], [6.974, 6.236, 5.747], [9.378, 1.814, 12.204], [2.794, 2.228, 9.895], [8.41, 2.515, 11.153], [1.915, 0.639, 7.486], [9.534, 1.0, 5.694], [1.792, 3.168, 7.615], [2.84, 7.321, 5.111], [8.152, 7.243, 8.309], [7.395, 0.229, 7.912], [2.162, 9.77, 5.225], [4.149, 7.168, 7.412], [7.429, 4.682, 5.429], [3.195, 5.057, 6.195], [1.643, 8.293, 5.608], [3.796, 9.803, 15.166], [5.05, 7.467, 10.022], [9.048, 9.944, 5.426], [7.467, 2.858, 7.342], [6.337, 5.294, 10.675], [3.662, 3.03, 12.106], [6.108, 0.7, 11.292], [4.41, 3.12, 7.339], [1.981, 0.748, 5.84], [3.887, 1.844, 13.198], [0.551, 1.466, 9.457], [5.741, 8.953, 8.128], [1.145, 3.059, 12.393], [7.337, 3.072, 5.734], [9.196, 7.953, 7.28], [1.437, 8.235, 7.205], [0.221, 0.098, 10.266], [6.221, 8.832, 14.342], [3.234, 4.646, 17.786], [2.149, 0.299, 22.544], [0.396, 6.698, 22.968], [8.516, 5.342, 17.878], [2.152, 9.546, 20.96], [7.616, 8.193, 19.279], [5.65, 9.553, 20.956], [9.148, 0.3, 22.542], [5.649, 7.026, 21.157], [9.192, 9.416, 18.682], [5.649, 0.303, 22.54], [5.676, 5.818, 18.504], [0.016, 1.28, 14.57], [5.649, 1.776, 21.15], [2.035, 6.884, 14.908], [7.4, 8.14, 21.44], [7.4, 4.258, 22.913], [5.649, 5.552, 22.545], [0.401, 2.885, 21.442], [3.9, 4.257, 22.916], [2.34, 2.503, 16.431], [9.219, 5.183, 16.016], [2.306, 2.462, 18.426], [9.109, 10.469, 10.188], [4.05, 2.67, 19.316], [6.96, 9.807, 11.528], [4.615, 2.53, 14.505], [0.399, 4.255, 22.913], [9.15, 7.021, 21.147], [8.523, 8.384, 16.968], [7.402, 6.7, 22.967], [2.511, 1.112, 13.598], [7.4, 2.89, 21.439], [2.149, 7.018, 21.154], [2.436, 7.892, 16.911], [3.898, 8.138, 21.444], [9.126, 2.762, 18.544], [7.4, 9.508, 22.915], [0.398, 9.505, 22.91], [7.567, 2.417, 14.805], [2.149, 1.768, 21.152], [7.48, 6.065, 15.491], [3.603, 8.012, 19.204], [3.897, 6.698, 22.972], [5.542, 3.863, 18.751], [9.15, 1.772, 21.152], [9.782, 4.091, 14.295], [5.446, 3.537, 16.706], [7.275, 7.154, 13.814], [3.899, 2.889, 21.442], [5.502, 9.556, 16.028], [0.537, 6.355, 13.222], [3.933, 6.68, 17.702], [2.149, 5.549, 22.545], [5.649, 4.304, 20.958], [3.899, 1.448, 22.968], [3.901, 9.507, 22.917], [2.002, 9.068, 18.581], [7.398, 1.45, 22.965], [9.147, 9.549, 20.957], [2.901, 7.62, 13.39], [7.276, 6.942, 17.806], [9.15, 4.298, 20.956], [0.399, 1.447, 22.971], [5.543, 7.901, 17.122], [3.529, 4.048, 15.822], [2.35, 0.471, 18.062], [9.149, 5.551, 22.539], [0.28, 9.55, 17.051], [0.4, 8.135, 21.439], [2.152, 4.297, 20.961], [0.696, 4.596, 13.383], [10.288, 7.966, 13.17], [8.987, 0.847, 18.402], [0.511, 2.875, 19.201], [8.949, 8.073, 14.353], [3.855, 6.08, 15.705], [8.108, 6.383, 12.178], [0.794, 8.723, 14.558], [4.364, 8.957, 13.085], [0.085, 6.604, 16.033], [1.741, 0.258, 15.635], [6.041, 0.81, 16.543], [5.553, 7.068, 12.552], [0.31, 8.369, 19.322], [2.039, 4.742, 14.561], [9.996, 8.362, 15.879], [9.262, 2.472, 14.909], [0.502, 1.404, 12.854], [6.095, 2.272, 15.617], [7.259, 3.02, 19.214]]}, "structure_after_r2SCAN": {"cell_angstrom": [10.5, 10.5, 28.0], "elements": "O O O O Si O O Si O Si O Si O O O O O Si Si O O Si Si Si O Si O O O Si O O O Si Si O O O Si O Si O O Si O Si O O Si O O O O O Si O O O O O O Si O Si Si O O O Si O O Si O O Hf O O O O O Hf O Hf Hf O O O Hf Hf O Hf Hf O O Hf Hf O O O O O O O O O Hf O O Hf Hf O O O O O O O Hf O O O Hf Hf Hf O Hf Hf O O O Hf O O O Hf O O O Hf O Hf O Hf O Al Al O O O O O O Y O Y O O O O Al Al Al Al O", "tags": "11101010110011101010101001111111010100000111000000000001100111001111000111221212221211212222211111112212122121221211212111211122221221122111212211111111111111111111", "positions_angstrom": [[3.687, 5.624, 11.19], [7.774, 8.281, 9.508], [8.62, 4.038, 11.238], [5.884, 2.443, 5.3], [2.274, 3.046, 11.16], [0.564, 1.267, 5.215], [6.824, 1.984, 11.559], [8.22, 1.629, 8.1], [8.602, 5.989, 9.342], [5.181, 6.214, 11.08], [4.979, 0.571, 7.066], [3.121, 4.092, 7.483], [4.779, 0.502, 12.35], [0.612, 9.239, 9.364], [0.89, 0.018, 11.594], [8.508, 2.124, 5.061], [9.417, 8.47, 11.714], [9.2, 8.319, 5.678], [1.745, 8.33, 8.77], [8.0, 7.351, 5.072], [5.45, 0.566, 9.785], [5.835, 0.018, 8.319], [8.319, 9.136, 10.774], [1.862, 1.843, 8.578], [3.276, 1.653, 5.432], [4.511, 8.078, 8.652], [8.406, 2.218, 9.563], [3.371, 4.998, 8.765], [1.618, 4.419, 10.569], [2.573, 5.587, 10.022], [9.252, 2.71, 16.444], [1.768, 6.901, 9.575], [7.012, 6.582, 7.349], [7.96, 5.432, 10.761], [3.934, 6.487, 5.97], [3.215, 8.979, 9.029], [9.583, 1.3, 7.297], [5.411, 6.386, 5.276], [4.66, 1.943, 6.25], [0.157, 7.94, 5.028], [6.974, 6.236, 5.747], [9.317, 1.698, 12.211], [2.816, 2.179, 9.86], [8.361, 2.439, 11.17], [1.915, 0.639, 7.486], [9.534, 1.0, 5.694], [1.792, 3.168, 7.615], [2.84, 7.321, 5.111], [8.152, 7.243, 8.309], [7.395, 0.229, 7.912], [2.162, 9.77, 5.225], [4.149, 7.168, 7.412], [7.429, 4.682, 5.429], [3.195, 5.057, 6.195], [1.643, 8.293, 5.608], [3.641, 9.55, 15.074], [4.989, 7.423, 10.024], [9.048, 9.944, 5.426], [7.467, 2.858, 7.342], [6.332, 5.223, 10.553], [3.582, 2.881, 12.11], [6.067, 0.609, 11.294], [4.41, 3.12, 7.339], [1.981, 0.748, 5.84], [3.756, 1.609, 13.111], [0.537, 1.448, 9.434], [5.712, 8.954, 8.142], [1.055, 2.869, 12.268], [7.337, 3.072, 5.734], [9.196, 7.953, 7.28], [1.437, 8.235, 7.205], [0.169, 0.046, 10.178], [6.07, 8.579, 14.35], [3.068, 4.221, 17.67], [1.891, -0.337, 22.343], [0.139, 6.061, 22.768], [8.331, 4.872, 17.744], [1.895, 8.91, 20.759], [7.377, 7.672, 19.105], [5.392, 8.917, 20.756], [8.89, -0.336, 22.341], [5.392, 6.39, 20.956], [8.959, 8.912, 18.554], [5.391, -0.333, 22.34], [5.496, 5.346, 18.342], [-0.097, 0.954, 14.454], [5.391, 1.14, 20.95], [1.919, 6.534, 14.791], [7.142, 7.504, 21.239], [7.142, 3.621, 22.713], [5.391, 4.916, 22.344], [0.143, 2.249, 21.241], [3.643, 3.62, 22.716], [2.137, 2.093, 16.312], [9.087, 4.764, 15.92], [2.066, 1.995, 18.294], [9.057, 10.424, 10.149], [3.834, 2.132, 19.117], [6.94, 9.738, 11.517], [4.477, 2.201, 14.437], [0.141, 3.619, 22.713], [8.892, 6.385, 20.947], [8.361, 7.906, 16.833], [7.144, 6.064, 22.766], [2.374, 0.888, 13.479], [7.142, 2.253, 21.239], [1.891, 6.382, 20.953], [2.299, 7.492, 16.734], [3.64, 7.502, 21.243], [8.866, 2.253, 18.352], [7.142, 8.871, 22.714], [0.14, 8.869, 22.71], [7.382, 2.023, 14.591], [1.892, 1.132, 20.952], [7.369, 5.684, 15.356], [3.357, 7.497, 19.055], [3.639, 6.062, 22.771], [5.308, 3.384, 18.618], [8.893, 1.135, 20.952], [9.615, 3.755, 14.165], [5.292, 3.166, 16.566], [7.144, 6.924, 13.799], [3.641, 2.253, 21.241], [5.288, 9.233, 16.023], [0.412, 6.071, 13.074], [3.782, 6.235, 17.556], [1.891, 4.913, 22.345], [5.391, 3.668, 20.758], [3.641, 0.812, 22.767], [3.643, 8.87, 22.716], [1.765, 8.595, 18.442], [7.14, 0.814, 22.765], [8.889, 8.913, 20.756], [2.843, 7.328, 13.32], [7.071, 6.456, 17.617], [8.892, 3.662, 20.755], [0.141, 0.81, 22.771], [5.361, 7.483, 16.976], [3.347, 3.64, 15.716], [2.146, 0.012, 17.929], [8.891, 4.915, 22.339], [0.106, 9.13, 16.948], [0.142, 7.498, 21.238], [1.894, 3.661, 20.76], [0.517, 4.326, 13.284], [10.148, 7.674, 13.073], [8.72, 0.337, 18.215], [0.24, 2.296, 19.029], [8.815, 7.837, 14.254], [3.719, 5.65, 15.568], [8.062, 6.316, 12.121], [0.675, 8.363, 14.466], [4.233, 8.743, 13.045], [-0.065, 6.207, 15.881], [1.556, -0.12, 15.551], [5.935, 0.468, 16.453], [5.502, 6.901, 12.498], [0.08, 7.815, 19.122], [1.849, 4.397, 14.467], [9.856, 7.963, 15.782], [9.078, 2.099, 14.687], [0.494, 1.199, 12.797], [5.96, 1.916, 15.499], [6.999, 2.474, 19.022]]}, "run_times": ["melt and quench of 2 cells with the learned potential PET-MAD, 64 runs (164 atoms): 2,008 to 5,995 s each on 4 vCPUs (AMD EPYC, Intel Xeon).", "r²SCAN relaxation, 128 runs (164 atoms): 88 to 833 s each on 16 vCPUs (AMD EPYC, Intel Xeon).", "HSE06 single point, 4 runs (164 atoms): 411 to 614 s each on 16 vCPUs (AMD EPYC)."]}